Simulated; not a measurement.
{"formula": "Nb6C5", "space_group": "C2/m", "property": "dilute substitutional solute", "of": {"solute": "Ti", "on_the_site_of": "Nb"}, "method": {"name": "r²SCAN supercell, relaxed in a fixed cell and corrected for its strain", "program": "dft", "known_error": "In pure non-magnetic metals, plain r²SCAN missed 22 measured heats of solution by 0.13 eV on average and up to 0.5, 32 changes of volume by 0.6 Å³ and up to 3.8, with transition metals' the worst, and 18 bindings with a vacancy by 0.07 eV and up to 0.2, and all three heats at saturation were 0.3 to 0.7 eV too high; no compound was checked."}, "notes": ["One atom of Ti took the place of one of Nb in a supercell of 66 atoms that repeats every 9.5 Å, and the atoms were relaxed in the fixed cell. Each of two unlike sites was calculated.", "An element's sites are numbered in the order in which the structure lists them."], "structure": {"cell": {"a": 5.491, "b": 9.49, "c": 5.48, "beta": 109.68}, "sites": [["Nb", "4i", 0.2356, 0, 0.7645], ["Nb", "8j", 0.2405, 0.1766, 0.2465], ["C", "2a", 0, 0, 0], ["C", "4g", 0, 0.3331, 0], ["C", "4h", 0, 0.1647, 0.5]], "relaxed_in": "r²SCAN", "starting_structure": "a measured one from the Crystallography Open Database"}, "values": {"replaces": "Nb", "site": ["Nb", "4i", 0.2356, 0, 0.7645], "heat_of_solution_from_its_element_eV": -2.09, "chemical_potential_of_the_replaced_atom_for_that_heat_from_its_element_eV": -1.28, "heat_of_solution_at_saturation_eV": -0.28, "change_of_volume_Å3_per_solute_atom": -1.6}, "ground_state": {"method": "r²SCAN", "program": "dft", "energy_above_hull_meV_per_atom": 0, "magnetic_order": "none"}, "notes_on_the_results": {"notes": ["Its heat of solution on Nb1 is −2.09 eV, counted from ω-Ti (space group P6/mmm, lower in r²SCAN than its usual form), so dissolving it gives off heat. That is for the growth of the host that favours the solute most, with a chemical potential, counted from the element at 0 K, of −1.28 eV for Nb, in equilibrium with elemental C. The heat would be −2.08 eV on Nb2. At saturation the heat on Nb1 is −0.28 eV, with chemical potentials, counted from the elements at 0 K, of −0.81 eV for Ti and −0.29 eV for Nb, in equilibrium with solid Ti₆C₅ from Alexandria. That heat depends on how stable solid Ti₆C₅ really is, for which only a predicted structure was used. With little or no cost even then, it may dissolve far beyond the dilute limit, or form a compound that isn't listed. The other elements' sites weren't calculated, and may be cheaper.", "With the Ti on Nb1, relaxing moves the nearest atoms: 5 C by 0.03 Å inwards. The Ti ends 0.02 Å off the site, and as nearest neighbours has 5 C at 2.07 to 2.21 Å. By the cell's stress and the host's bulk modulus, each atom of Ti would shrink the crystal by 1.6 Å³, or 13% of a mean atom's volume. The Ti has next to no moment.", "On Nb2 the Ti would change the volume by −1.3 Å³, and has 5 C at 2.09 to 2.25 Å.", "No site between the atoms was calculated. Each cell was relaxed again after the Ti had been pushed 0.3 Å off its place, so that no symmetry could hold it. That gained no more than 0.02 eV. A lower form may still have been missed. Zero-point motion and the entropy of vibrations are left out."]}, "run_times": {"this_property": ["Choice of a supercell: 2 s on 16 vCPUs (AMD EPYC).", "r²SCAN single point, 7 runs: from 12 s (11 atoms, 1,080 k-points) to 3.5 min (66 atoms, 180 k-points) on 16 vCPUs (AMD EPYC), summing to 8.8 min.", "r²SCAN relaxation in a fixed cell, 6 runs (66 atoms, 3×3×3 k-mesh): from 34 s (4 steps) to 73 s (5 steps) on 16 vCPUs (AMD EPYC), summing to 5.2 min.", "Together these used 3.7 vCPU-hours.", "Its runs, timed or not, include those on the perfect crystal, but not any shared ones behind its elements' energies and its competing phases."]}}